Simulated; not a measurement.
{"film": "amorphous In–Ga–Zn oxide (In:Ga:Zn = 5:1:6)", "defect": "one H in an oxygen vacancy", "series": "Single H atoms in oxygen vacancies in amorphous In–Ga–Zn oxide (In:Ga:Zn = 5:1:6), from site to site", "method": "Plane-wave PAW DFT in our DFT code, at the one k-point (¼, ¼, ¼) and at the film's own fixed lattice. r²SCAN found the structures, with the middle of a smooth cutoff at 330 eV in the searches and then at 540 eV. HSE06, DD-PBE0 and HISS are single points at those structures, at 510 eV. DD-PBE0 has 1/ε∞ = 0.256 of exact exchange, by the film's calculated ε∞, and HISS is a double range-separated hybrid. An even number of electrons was relaxed without spin, and then tested for a lower magnetic state in r²SCAN, but in the hybrids only at saddles with a narrow gap. \"HSE06, relaxed\" is no single point, but has each structure converged again in HSE06. At each charge DFT relaxed starting structures about the site, and for a full shell that stayed there a learned potential proposed more. The lowest form at the site was taken, which needn't be the lowest in the cell. Where hops were searched, it then settled, step by step, into any lower minimum that it reaches with its electrons kept, either over less than 0.2 eV or, if that minimum is no hop away, by a way no higher than its lowest hop. Values are for the settled form unless they say otherwise. Only forms with the H on metal were searched, and a hydroxyl beside trapped electrons may lie lower. Further electrons count as the defect's if a metal within 4.2 Å of the H has a good share of them, so their trap may be a new bond beside it. Some starts at −1 moved metals or an O by 1 to 3 Å to make room for one, and how fast such a form arises is unknown. The learned potential followed up only the first round of those starts, and only where that gave a new or lower form. A formation energy has the Fermi level at the conduction edge, counts O from ½O₂ and H from ½H₂ at rest, and has Kumagai and Oba's correction for a charge's images. A level (q/q′) is the Fermi level at which those charges tie. Levels are counted from the same method's conduction edge in the perfect cell, with its atoms at rest, so a negative one is in the gap and a positive one in the band. That edge is at Γ, from a 2×2×2 mesh. Electrons that spread over more than a quarter of the atoms are the band's, and give no value. Atoms' shares and charges, lengths and harmonic wavenumbers are r²SCAN's. A free energy adds the ideal gas and three modes for each atom that comes or goes, and no other change in the film's vibrations or edges. To see whether the glass itself had relaxed, each full shell's form was undone, with any missing O put back in the best of up to 25 holes. A form one hop away wasn't, and may include such a gain. It's the end of one of the lowest few hops, and others may end lower. In, Ga and Zn count as bonded to O within 2.65, 2.35 and 2.5 Å, and to H within 2.45, 2.2 and 2.25. A bond to O is broken or made if it passes that by 0.15 Å on both sides. Coordinates are in Å from the O, the vacant site, the H or the middle of two H.", "film's_making": "The film is modelled by 7 cubic, periodic and stoichiometric cells of 162 atoms, with no surface and no hydrogen of their own. A learned potential cooled each from a melt, at 10 K/ps from 1,900 to 700 K, at no pressure. 1 more of this film's cells was dropped for beginning to crystallise. r²SCAN relaxed the cells to zero pressure, though a cube keeps a shear stress of about 1 GPa, and aged them: it put a vacancy (neutral, and +2) or a proton at each O, or a hydride beside each metal atom, relaxed, undid that and relaxed again, and kept any form that was over 0.04 eV lower with no O–O or metal–metal bond. A wider search can still find lower ones. A sputtered or ALD film isn't made so, and its structure may differ.", "known_errors": "At 34 sites r²SCAN's search was repeated with twice the effort and another seed. Of their 60 forms, 49 kept their energy within 0.05 eV. Seven came out lower, by up to 0.4 eV (about 30% of r²SCAN's gap), and four higher, by up to 0.75. Forms in five compositions were relaxed again in cells eight times as large, in r²SCAN at the lower cutoff and with no new search. Some bare vacancies then gave their electrons to the band, and fell by 0.4 to 1.5 eV (30% of r²SCAN's gap or more), so the small cell can hold forms that a film wouldn't. They were all three neutral ones whose filled level lay within 0.3 eV of the conduction edge, three of 13 from there to 0.7, and seven of nine at +1 within 0.6, but none of 13 deeper forms. With electrons kept at the defect, 39 levels moved by 0.05 eV (root mean square; 4% of that gap), and 81 formation energies by 0.06, but 20 others, in which more than five atoms move over 0.5 Å, by 0.18 (15%). At the same structures, 16 r²SCAN levels differed in VASP by 0.04 eV, and 40 formation energies by 0.07 (root mean squares; 3 and 5% of the gap). From each method's conduction edge, 29 levels lay on average 0.57 eV higher in r²SCAN than in the RPA with G₀W₀'s edge, and 0.40 higher in HSE06 (19 and 14% of G₀W₀'s gap). DD-PBE0's and HISS's differed from the RPA's by 2 and 5% of it (root mean squares), though their gaps are 17% wider. Those tests were made before starts that rearrange the film were added at −1. With about twice the starts, that form's energy then stayed within 0.05 eV at 11 of 16 sites, fell at two, by up to 0.7 eV (about half of r²SCAN's gap), and rose at three, by up to 0.5. In cells eight times as large, 20 forms with two electrons trapped beside one H were relaxed again too. Five of the nine whose filled level lay over r²SCAN's conduction edge or within 0.3 eV of it gave them to the band, but none of 11 deeper ones. With their electrons kept, their levels moved by 0.05 eV (root mean square; 3% of r²SCAN's gap). ", "lab_check": "We found no measured thermodynamic level or formation energy of this defect in an amorphous film, so those and their trends with composition are unchecked. In crystalline ZnO, r²SCAN makes H on an O site a shallow donor, as is observed. Five of hydrogen's harmonic wavenumbers in crystalline ZnO and In₂O₃ were 5.3% from measured ones in r²SCAN (root mean square, with the stretches' anharmonicity taken out), which just misses our bar of 5%. This defect's two were 8% low and 5% high. HSE06's gap of amorphous InGaZnO₄ is 21% under measured ones, and DD-PBE0's and HISS's are 8 to 9% over.", "cell": {"atoms": "In30 Ga6 Zn36 O90", "side_Å": 12.78, "film's_density_g/cm³": 6.14}, "site": "cell 3, site 79 (In2Zn2), an O that was chosen at random, apart from its cell's others", "that_O_in_the_perfect_film": {"its_metals_(and_how_many_O_each_has)": "Zn at 1.99 Å (4 O), Zn at 1.99 Å (4 O), In at 2.12 Å (4 O), In at 2.19 Å (5 O)", "Bader_charge_e": -1.28, "electron's_potential_energy_over_the_mean_at_O_eV": -0.07, "atoms_within_3.5_Å_xyz": "O 0.00 0.00 0.00; Zn -0.01 -1.86 0.70; Zn 0.90 0.41 1.73; In 0.91 0.15 -1.91; In -1.06 1.90 -0.18; O -0.26 2.12 1.74; O 0.27 2.07 -1.83; O -0.63 -2.70 -0.85; O 1.89 -1.91 1.21; O 2.98 0.56 -1.22; O 2.44 1.59 1.70; O -3.06 1.41 0.03; O -1.14 -2.23 2.35"}, "cell's_gap_eV": {"r²SCAN": 0.97, "HSE06": 2.08, "DD-PBE0": 2.82, "HISS": 2.95, "HSE06, relaxed": 2.13}, "calculated_static_permittivity_in_the_correction": 13.6, "charges": [{"charge": "+1", "starting_structures": "28", "hydrogen_is": "H on metal", "hydrogen": [{"nearest_O_Å": 2.617, "its_metals": "In at 1.89 Å (4 O), Zn at 1.99 Å (3 O), In at 2.40 Å (4 O)", "Bader_charge_e": -0.47}], "from_the_chosen_site_Å": 0.39, "film's_change": {"furthest_move": "Zn by 0.58 Å", "move_over_0.5_Å": "1 Zn and 3 O", "bonds_broken": "1 In–O and 3 Zn–O", "bonds_made": "1 In–O and 1 Zn–O"}, "atoms_within_3.5_Å_xyz": "H 0.00 0.00 0.00; In 0.97 0.31 -1.59; Zn 0.01 -1.69 1.06; In -1.00 2.18 0.12; Zn 1.09 0.52 2.24; O -0.71 -2.48 -0.43; O 0.47 2.27 -1.34; O 1.69 -1.28 1.80; O -0.14 2.09 1.98; O 3.04 0.68 -0.87; O -2.95 1.55 0.36; O 1.60 -1.05 -2.93", "H's_wavenumbers_cm⁻¹": [1226, 795, 552], "formation_energy_eV": {"r²SCAN": 2.89, "HSE06": 2.87, "DD-PBE0": 3.2, "HISS": 3.41, "HSE06, relaxed": 2.91}, "of_which_the_images'_correction_in_r²SCAN_eV": 0.09, "a_lower_form_one_hop_away": {"hop": "H moves among the metals", "barrier_in_r²SCAN_eV": 1.25, "formation_energy_eV": {"r²SCAN": 2.34, "HSE06": 2.29, "DD-PBE0": 2.62, "HISS": 2.78, "HSE06, relaxed": 2.34}}, "to_add_for_a_free_energy_eV": {"for its H, against 0.05 bar of H₂": {"100 °C": 0.27}, "note": "Those two gases can't be in equilibrium together. In H₂, water sets a far lower potential for O, which wasn't calculated."}}, {"charge": "0", "starting_structures": "8, of which 4 gave electrons to the conduction band", "hydrogen_is": "H on metal", "hydrogen": [{"nearest_O_Å": 2.483, "its_metals": "Zn at 1.75 Å (3 O), Zn at 1.87 Å (4 O), In at 2.24 Å (3 O)", "Bader_charge_e": -0.4}], "trapped_electrons": {"of_the_highest_filled_level": "In with 3 O has 13% (and gains 0.44 e), In with 3 O has 12% (and gains 0.45 e)", "closest_of_those_metals": "In–In at 2.97 Å, against 3.15 in the perfect film"}, "from_the_chosen_site_Å": 0.29, "film's_change": {"furthest_move": "O by 2.10 Å", "move_over_0.5_Å": "2 O, 2 Zn and 2 In", "bonds_broken": "3 In–O and 2 Zn–O", "bonds_made": "3 In–O and 3 Zn–O"}, "trapped_electrons'_Kohn–Sham_level_eV": {"r²SCAN": -0.89, "HSE06": -1.68, "DD-PBE0": -2.41, "HISS": -2.41, "HSE06, relaxed": -1.41}, "formation_energy_eV": {"r²SCAN": 4.43, "HSE06": 4.46, "DD-PBE0": 4.49, "HISS": 4.91, "HSE06, relaxed": 4.44}}, {"charge": "−1", "starting_structures": "74, of which 48 gave electrons to the conduction band, 2 went to another place or bonding and 3 trapped their charge elsewhere in the film", "hydrogen_is": "H on metal", "hydrogen": [{"nearest_O_Å": 2.448, "its_metals": "Zn at 1.63 Å (3 O), Zn at 1.65 Å (3 O), In at 2.40 Å (3 O)", "Bader_charge_e": -0.45}], "trapped_electrons": {"in_a_bond_whose_level_is_mixed_with_r²SCAN's_highest_valence_state,_or_lies_under_it": "In with 3 O (and gains 0.62 e), In with 3 O (and gains 0.58 e)", "closest_of_those_metals": "In–In at 2.79 Å, against 3.15 in the perfect film"}, "from_the_chosen_site_Å": 0.95, "film's_change": {"furthest_move": "O by 2.22 Å", "move_over_0.5_Å": "2 O, 2 Zn and 2 In", "bonds_broken": "3 In–O and 2 Zn–O", "bonds_made": "3 In–O and 3 Zn–O"}, "atoms_within_3.5_Å_xyz": "H 0.00 0.00 0.00; Zn 0.33 -1.60 -0.11; Zn 1.22 0.62 0.92; In -0.84 1.92 -1.18; O 0.04 2.34 0.72; O -0.79 -2.12 1.51; O 2.27 -1.64 0.22; O -0.33 -2.42 -1.65; O 1.30 -0.20 2.73; Zn -0.53 -0.89 2.98; In 0.50 0.46 -3.15; O -2.81 1.55 -0.64; O -1.61 0.81 2.83; O 2.72 1.80 0.80; O -3.23 -0.70 0.82", "H's_wavenumbers_cm⁻¹": [1645, 1276, 470], "trapped_electrons'_Kohn–Sham_level_eV": {"HSE06": -1.61, "DD-PBE0": -2.33, "HISS": -2.29, "HSE06, relaxed": -1.61}, "formation_energy_eV": {"r²SCAN": 3.75, "HSE06": 3.39, "DD-PBE0": 3.08, "HISS": 3.32, "HSE06, relaxed": 3.37}, "of_which_the_images'_correction_in_r²SCAN_eV": 0.06, "to_add_for_a_free_energy_eV": {"note": "Those two gases can't be in equilibrium together. In H₂, water sets a far lower potential for O, which wasn't calculated."}}], "level_(+1/−1)_from_the_conduction_edge_eV": {"r²SCAN": 0.43, "HSE06": 0.26, "DD-PBE0": -0.06, "HISS": -0.05, "HSE06, relaxed": 0.23}, "that_level_with_the_lower_forms_one_hop_away_eV": {"r²SCAN": 0.71, "HSE06": 0.55, "DD-PBE0": 0.23, "HISS": 0.27, "HSE06, relaxed": 0.52}, "stable_charge_at_the_conduction_edge,_before_any_hop": {"r²SCAN": "+1", "HSE06": "+1", "DD-PBE0": "−1", "HISS": "−1", "HSE06, relaxed": "+1"}, "those_methods_agree_on_it": false, "formation_energy_of_this_site's_vacancy_with_no_H,_before_any_settling_elsewhere,_by_charge_eV": {"+2": {"r²SCAN": 2.3, "HSE06": 2.42, "DD-PBE0": 3.09, "HISS": 3.3, "HSE06, relaxed": 2.49}, "0": {"r²SCAN": 3.44, "HSE06": 3.21, "DD-PBE0": 3.24, "HISS": 3.62, "HSE06, relaxed": 3.22}}, "energy_of_filling_it_from_H₂,_for_each_H,_with_electrons_at_the_conduction_edge_eV": {"from charge 0 to +1": {"r²SCAN": -0.56, "HSE06": -0.35, "DD-PBE0": -0.04, "HISS": -0.21, "HSE06, relaxed": -0.3}, "from charge +2 to +1": {"r²SCAN": 0.58, "HSE06": 0.44, "DD-PBE0": 0.11, "HISS": 0.11, "HSE06, relaxed": 0.42}}, "notes": ["At charge 0, the program warns of unconfirmed_state in HSE06 and DD-PBE0.", "At charge −1, the film doesn't go back once the defect is undone, but in r²SCAN stays 0.57 eV over where it began.", "In DD-PBE0 and HISS, the other charge is the stable one after that hop."], "note_on_the_runs": "A run of rough relaxations has up to four, with the time of all and the steps of the longest.", "run_times": ["rough r²SCAN relaxations of a search, in our DFT code, 20 runs (162 atoms): 49 to 600 s each on 8 vCPUs (AMD EPYC).", "relaxations with a learned potential, and not DFT, 2 runs (162 atoms): 4 to 6 s each on one shared H100.", "rough r²SCAN relaxations of a search, in our DFT code, 31 runs (162 atoms): 105 to 2,520 s each on 4 vCPUs (AMD EPYC, Intel Xeon).", "r²SCAN relaxation and single point, in our DFT code, 4 runs (162 atoms): 166 to 600 s each on 8 vCPUs (AMD EPYC, Intel Xeon).", "single points in HSE06, DD-PBE0, HISS, with the search for lower states, in our DFT code, 2 runs (162 atoms): 36 s each on one H200.", "HSE06 relaxation and single point, in our DFT code, 2 runs (162 atoms): 19 to 24 s each on one H200.", "r²SCAN force constants by finite differences, in our DFT code, 3 runs (162 atoms): 138 to 233 s each on 8 vCPUs (AMD EPYC).", "single points in HSE06, DD-PBE0, HISS, with the search for lower states, in our DFT code (162 atoms): 189 s on one H100.", "HSE06 relaxation and single point, in our DFT code (162 atoms): 59 s on one H100.", "single points in HSE06, DD-PBE0, HISS, with the search for lower states, in our DFT code (162 atoms): 1,304 s on 16 vCPUs (Intel Xeon).", "HSE06 relaxation and single point, in our DFT code (162 atoms): 422 s on 16 vCPUs (AMD EPYC).", "the molecule O₂ in each method, in our DFT code (2 atoms): 66 s on one H200.", "the molecule H₂ in each method, in our DFT code (2 atoms): 73 s on one H200.", "r²SCAN relaxation and single point, in our DFT code (162 atoms): 16 s on one H200.", "single points in r²SCAN, HSE06, DD-PBE0, HISS, with the search for lower states, in our DFT code (162 atoms): 139 s on one H200.", "single points in HSE06, with the search for lower states, in our DFT code (162 atoms): 37 s on one H200."]}